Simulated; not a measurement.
{"formula": "CaAg2Ge", "space_group": "Cm", "property": "optical response and colour of a metal", "method": {"name": "r²SCAN", "program": "dft", "known_error": "In our tests on 21 metals, its reflectance near 633 nm missed the measured one by 4 percentage points in the median, but by 19 to 28 in copper, TiN and AuAl₂, and in an earlier test by 38 in VN."}, "notes": ["The spectrum is that of independent particles, without local fields or spin–orbit coupling. The free electrons' damping isn't calculated, but taken as 0.1 eV. The transitions between bands are smeared by 0.1 eV, and their lifetimes, which would smooth peaks and dips, are left out.", "A reflectance is a flat surface's at normal incidence, and the colour is that of its mirror reflection in daylight. They and ε are means over polarisations. The film is free-standing and has that mean ε, and the sunlight is AM1.5G. The sphere is far smaller than the wavelength, and a value for a range is a mean over photon energy. The dip is the lowest clear local minimum from 390 to 750 nm, and its place is only rough.", "r²SCAN puts the filled d bands of Ag too high, so any transitions from them begin too low, in a true metal by some tenths of an eV.", "The lowest plasmon is taken as the first energy at which ε₁ rises through zero with an ε₂ under 2, or under 5 if that zero is sharp. The strongest peak of energy loss can lie far higher. Over 8 eV ε₁ often grazes zero, so the plasmon can be many eV wide, and another zero could have counted. Its energy hasn't been tested against measurement."], "values": {"unscreened_plasma_energy_of_free_electrons_eV": 3.17, "least_unscreened_plasma_energy_over_polarisations_eV": 2.52, "polarisation_of_plasmon_and_onset": "in the direction in which the crystal conducts best", "lowest_plasmon_eV": 11.63, "interband_onset_eV": null, "reflectance_percent": {"450 nm": 52, "550 nm": 54, "633 nm": 52, "650 nm": 51}, "permittivity_at_633_nm": {"ε1": 0.13, "ε2": 18}, "dip_in_reflectance": {"wavelength_nm": 510, "reflectance_percent": 48}, "interband_ε2": {"0.5 eV": 49, "0.75 eV": 44, "1 eV": 33, "1.25 eV": 24, "1.5 eV": 25, "2 eV": 18, "3 eV": 13, "5 eV": 4.6}, "colour_CIELAB": {"L*": 77, "a*": 2, "b*": 1, "C*": 2}, "sunlight_absorbed_by_an_opaque_piece_percent": 44, "daylight_through_a_10_nm_film_percent": 27, "width_of_hyperbolic_range_eV": 0.0, "absorption_of_a_small_sphere_in_water_um2_per_um3": {"400 to 700 nm": 17, "700 to 1350 nm": 5.9}, "mean_interband_ε2_from_800_to_2500_nm": 34}, "structure": {"cell": {"a": 10.362, "b": 4.486, "c": 7.177, "beta": 92.03}, "sites": [["Ca", "2a", 0, 0, 0], ["Ca", "2a", 0.1591, 0, 0.5217], ["Ag", "2a", 0.2863, 0, 0.983], ["Ag", "2a", 0.443, 0, 0.2997], ["Ag", "2a", 0.4675, 0, 0.6838], ["Ag", "2a", 0.7233, 0, 0.2219], ["Ge", "2a", 0.6996, 0, 0.8333], ["Ge", "2a", 0.8611, 0, 0.556]], "relaxed_in": "r²SCAN", "starting_structure": "a calculated one from the Alexandria database"}, "ground_state": {"method": "r²SCAN", "program": "dft", "energy_above_hull_meV_per_atom": 94, "magnetic_order": "none"}, "notes_on_the_results": {"notes": ["The free electrons' plasma energy is 3.17 eV (4.1 along b, 2.7 at 39° from c and 2.5 at 37° from a). The plasmon is given for light polarised in the direction in which the crystal conducts best. That polarisation's ε₁ first rises through zero at 1.32 eV, but with an ε₂ of 16 that is too damped to count as a plasmon. The lowest zero that is sharp, or has little loss, is the plasmon at 11.63 eV.", "Up to 8 eV, the mean ε₂ of the transitions between bands has a local peak of 50 at 0.6 eV. For light polarised in the direction in which the crystal conducts best, the ε₂ of the transitions between bands is already over 1 at 0.3 eV, the lowest energy that is looked at, so no onset is given. A clear window, in which it stays under 1 just above the plasmon, is looked for only where the plasmon lies under 5 eV.", "At 633 nm, by axis, ε is −3.3 + 21i nearly perpendicular to the ab plane, 1.8 + 19i at 9° from a and 1.9 + 14i along b. Depending on the polarisation, the reflectance runs from 46 to 57%, a contrast of 11 points.", "The absorption of a small sphere of it in water has no strong, clear peak between 0.5 and 5 eV, but rises to 104 μm² per μm³ by 5 eV. The sphere's plasmon needs ε₁ near −3.5 and a small ε₂.", "From 1.84 eV to 2.93 eV, ε₁ is negative for one polarisation and positive for another, and that is the widest of several such stretches. But to count as hyperbolic it has to be larger in size than ε₂ in both, and no such range is 0.05 eV wide. Within that stretch it comes nearest at 2.56 eV, where ε is −6.6 + 18i at 30° from c and 3.4 + 13i along b."]}, "run_times": {"this_property": ["r²SCAN single point with independent-particle optics (8 atoms, 360 k-points, 121 bands, k·p interpolation between the k-points): 88 s on 4 vCPUs (AMD EPYC)."]}}